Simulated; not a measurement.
{"formula": "CaGe2O5", "space_group": "P-1", "property": "large polarons", "method": {"name": "r²SCAN, by Fröhlich's model and Feynman's solution of it, from the band masses, the Born charges and the vibrations at Γ", "program": "dft", "known_error": "In our tests on six simple semiconductors and halides, the electrons' coupling lay within 20% of the value that follows from measurements in five (listed by Devreese, arXiv:cond-mat/0004497) and was half of it in CuCl (whose measured phonon we took from memory), and holes, edges of d or f bands and compounds of Pb, Bi or Po weren't tested."}, "notes": ["Masses are in electron masses, at the polar phonons' energy from each band edge, and α is the Fröhlich coupling. The model leaves out short-range forces, which can trap a carrier whatever its α.", "Here k is in the reciprocal vectors of the cell that is given.", "The remaining notes are on the crystal's structure and ground state.", "The gap in r²SCAN is typically 20 to 30% too narrow, by our tests."], "structure": {"cell": {"a": 5.423, "b": 5.535, "c": 6.882, "alpha": 105.18, "beta": 101.94, "gamma": 106.74}, "sites": [["Ca", "2i", 0.3388, 0.6808, 0.2307], ["Ge", "1a", 0, 0, 0], ["Ge", "1b", 0, 0, 0.5], ["Ge", "2i", 0.3113, 0.6807, 0.742], ["O", "2i", 0.068, 0.9298, 0.2459], ["O", "2i", 0.0786, 0.685, 0.8848], ["O", "2i", 0.2597, 0.3571, 0.5811], ["O", "2i", 0.3, 0.8868, 0.5889], ["O", "2i", 0.3778, 0.2345, 0.0655]], "relaxed_in": "r²SCAN", "starting_structure": "a measured one from the Crystallography Open Database"}, "values": {"electron_frohlich_coupling": 1.64, "electron_polaron_binding_meV": 119, "electron_polaron_mass_m_e": 0.49, "hole_frohlich_coupling": 5.06, "hole_polaron_binding_meV": 390, "hole_polaron_mass_m_e": null, "mean_longitudinal_polar_phonon_meV": 71}, "ground_state": {"method": "r²SCAN", "program": "dft", "energy_above_hull_meV_per_atom": 0, "magnetic_order": "none"}, "notes_on_the_results": {"notes": ["ε∞ is 3.54 and ε₀ is 11.3, and 1/ε∞ − 1/ε₀, as a mean over directions, is 0.193. The longitudinal polar modes that screen most lie between 45 and 105 meV.", "Electrons, at Γ: the conductivity mass is 0.36, and α uses ⟨√m⟩² = 0.36. Summed over the polar modes, α is 1.64, and with a mean phonon of 71 meV the length √(ħ/2mω) is 12.2 Å. The polaron is bound by 119 meV, and its mass is 0.49.", "Holes, at a point near k = (0.15, 0.16, −0.19): the conductivity mass is 3.1, and α uses ⟨√m⟩² = 3.4. Summed over the polar modes, α is 5.06, and with a mean phonon of 71 meV the length √(ħ/2mω) is 3.9 Å. The polaron is bound by 390 meV, and its mass is 18. With the band's anisotropy, the coupling is taken to add to the polaron's mass as α = 5.74 would in a round band. By direction and band, the masses run from about 1.7 to 6.7 or more, so one mass stands for them only roughly. The polaron's mass counts as no value, since at so strong a coupling it rises steeply with any error in α, and the carrier may trap itself. At Γ the valence bands are within 0.04 eV of this edge, which a parabola with that conductivity mass wouldn't be, so the holes' values are rough."]}, "run_times": {"this_property": ["r²SCAN DFPT Γ-point phonons, permittivity and Born charges with their ground state (16 atoms, 60 k-points, 6×6×6 k-mesh for the field's response in a reduced basis): 5.7 min on 16 vCPUs (AMD EPYC).", "r²SCAN single point with band energies, 2 runs (16 atoms, 60 k-points): 7 s (bands at 189 k-points) and 27 s (bands at 393 k-points) on 16 vCPUs.", "r²SCAN single point with band energies (16 atoms, 60 k-points, bands at 1 k-point): 5 s on 4 vCPUs (AMD EPYC).", "Together these used 1.7 vCPU-hours."]}}